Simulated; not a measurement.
{"formula": "Fe(SO4)F", "space_group": "C2/c", "property": "barrier to an ion's migration", "of": {"ion": "F", "charge": -1, "mechanism": "vacancy", "path": "the easiest"}, "method": {"name": "HSE06 in a supercell, on paths from nudged elastic bands in the learned potential PET-OMat", "program": "The DFT code, with UPET 0.3.1 and ASE 3.30 for the paths", "known_error": "In our tests on 21 barriers of charged defects in insulators, nearly all of them vacancies, HSE06 missed the measured one by 0.16 eV on average and was too low in 17, where r²SCAN missed by 0.13 eV; the highest of those barriers is about 2.7 eV; none of those tests was on a magnet."}, "notes": ["The barrier is the least energy, above the lowest form of one isolated vacancy, at which the hops that were found join into an endless path. The energy to make the vacancy, its binding to other defects, and zero-point motion are left out.", "The potential's own figures and the size corrections come from structures that the learned potential PET-OMat relaxed and DFT didn't. The potential was trained on PBE, and has no notion of charge.", "Each energy has its own size correction, for the strain between the defect and its periodic copies, which the potential finds in a cell of 224 atoms.", "HSE06 samples the supercell's whole zone with one special k-point.", "Within one search, any second potential only recalculates the energies, with no atom moved, and its figures aren't given here.", "The search follows a limited number of forms and hops, and can miss a lower path.", "Fixed settings of the search for hops, unless a run says otherwise: BFGS relaxes the defect's forms to 0.015 eV/Å or for 150 steps, whichever comes first. Each hop is first relaxed halfway along, in up to 5 of the roomiest ways past the atoms in between. Only hops that may bear on a barrier, and a few more, get a band, by one of those ways. Another way gets one only if its middle lies below that band's top, so a lower way can be missed. A band starts with 5 to 9 images between its ends, and has springs of 1 eV/Å² and the improved tangent. FIRE moves it to 0.3 eV/Å or for 25 steps, and then, with its top image climbing and looser limits for the others, to 0.04 eV/Å or for 80 steps. A band that passes a resting place is split there. A top image that hasn't settled is then moved on its own, by BFGS. A hop is given up if its ends relax to other places, if over 0.12 eV/Å is left on its top image, or if an atom jumps over 2.2 Å between images. In a larger cell BFGS relaxes each form and saddle to 0.01 eV/Å or for 110 steps, with a saddle kept from moving along its unstable mode, or along its band if none is found. It counts as lost there if its fastest atom's distance to one of its 4 nearest neighbours changes by over 0.3 Å. Any band still running 120 minutes into the search is stopped, and so is any relaxation at 180 minutes.", "Fixed settings of the denser bands in PET-OMat: up to 12 hops that still have no saddle, and may decide the easiest path or the barrier that was asked for, get such bands from two starts, and keep the lower. Those have 7 to 35 images between their ends, whatever number the run has set, and springs of 5 eV/Å². FIRE moves them whole for up to 250 steps, and only then do their top images climb, by BFGS. They are given up 220 minutes into the search, and in this potential the search's other two limits on time are 180 minutes longer than usual.", "Fixed settings of DFT's correction of a hop: it takes up to 10 quasi-Newton steps, which start from the potential's force constants and move no atom over 0.2 Å. They end once the next is predicted to change the energy by under 0.02 eV, or 0.06 after the last that is allowed, and that change is added. A saddle whose first forces reach 0.15 eV/Å (rms) is also tested by a step off it, if any step is left. HSE06 takes its own such steps after the semilocal functional's, from that one's geometry and force constants wherever it has settled the cell.", "The remaining notes are on the crystal's structure and ground state.", "In our tests on oxides, the gap in r²SCAN with a U missed measured ones by 0.5 eV on average, and was about as often too wide as too narrow.", "r²SCAN+U can choose the wrong magnetic order, or give one to a crystal that really has none."], "structure": {"cell": {"a": 7.344, "b": 7.092, "c": 7.334, "beta": 119.64}, "sites": [["Fe", "4c", 0.25, 0.25, 0], ["S", "4e", 0, 0.1351, 0.25], ["O", "8f", 0.0975, 0.259, 0.1618], ["O", "8f", 0.1616, 0.0173, 0.4186], ["F", "4e", 0, 0.6665, 0.25]], "relaxed_in": "r²SCAN+U (U = 2.5 eV on Fe)", "starting_structure": "a calculated one from the Materials Project"}, "values": {"barrier_eV": 2.8, "path_crosses_the_crystal": "along c", "hops_calculated_in_DFT": [{"between": "two F sites", "length_Å": 4.36, "direction": "in the bc plane", "saddle_above_the_lowest_form_eV": 2.8}], "neighbours_of_the_moving_ion": {"at_the_limiting_saddle": "2 Fe at 2.09 Å and 4 O at 2.45 to 2.49 Å", "nearest_other_atom_there": "O at 3.28 Å", "nearest_Fe_there_had_they_not_moved": "2.55 Å", "nearest_Fe_when_it_is_on_its_lattice_site": "2 at 1.94 Å"}, "size_correction_in_the_barrier_eV": -0.08, "by_the_learned_potential_alone": {"barrier_eV": null, "energies_along_the_limiting_hop_without_size_correction_eV": [0.0, 0.22, 1.06, 2.16, 2.73, 2.22, 1.11, 0.13, 0.01], "limiting_hop_bows_by_Å": 0.2}}, "ground_state": {"method": "r²SCAN+U", "program": "dft", "energy_above_hull_meV_per_atom": 0, "magnetic_order": "antiferromagnetic"}, "notes_on_the_results": {"notes": ["The supercell has 112 atoms and repeats every 10.2 Å, with the crystal's lattice held. The vacancy is made by removing F⁻, against a uniform background charge, so no polaron goes with it. The lattice is r²SCAN+U's, and HSE06's own could give another barrier. The potential has no notion of charge, so its own energies may be those of another charge.", "For comparison, r²SCAN+U by the DFT code puts the limiting saddle 2.70 eV above the same form of the vacancy, with the same correction for the cell's size, where HSE06 has 2.80.", "The supercell's net moment is 0.0 μB with the vacancy at rest, and 0.0 at the saddle. Each was started from one pattern of spins, and other states of the spins or orbitals, which weren't searched, could shift the barrier.", "On the vacancy as r²SCAN+U had relaxed it, HSE06 found forces of 0.27 eV/Å (rms), and took 1 step, which moved atoms by up to 0.07 Å. On the saddle as r²SCAN+U had relaxed it, HSE06 found forces of 0.27 eV/Å (rms), and took 1 step, which moved atoms by up to 0.06 Å.", "Of 4 candidate hops, the potential has a finished band for each. With no correction for the cell's size, it has the limiting hop's top at 2.73 eV. The lowest hops that this calculation left to the potential are one of 3.87 Å, with its top at 2.15 eV; one of 5.10 Å along ⟨110⟩, at 3.24 eV; one of 5.99 Å in the bc plane, at 4.05 eV.", "HSE06's barrier was sought only for the easiest path. In the semilocal functional, the easiest path takes 2.70 eV, and joining hops into one network in all three directions takes 3.38 eV, by a calculation that rests partly on structures which only the potential relaxed.", "The potential's own barrier has no value, since the top of a hop that may decide the barrier changes from 2.15 to 4.90 eV between supercells of 112 and 224 atoms. Taken as they stand, its energies give 2.65 eV. PET-OMat learned the oxides and fluorides of Fe with a Hubbard U. PET-OMat takes no spins as input, and learned mostly from parallel ones."]}, "run_times": {"this_property": ["PBEsol+U single point (28 atoms, 8 k-points, spin-polarised): 16 s on 4 vCPUs (Intel Xeon).", "HSE06 single point, 7 runs (spin-polarised): from 17 s (28 atoms, 8 k-points) to 4.8 min (111 atoms, 1 k-point, charged cell) on 16 vCPUs, summing to 21 min.", "r²SCAN+U single point (28 atoms, 8 k-points, spin-polarised): 21 s on 4 vCPUs (Intel Xeon).", "r²SCAN+U single point, 4 runs (111 atoms, 1 k-point, spin-polarised, charged cell): 24 to 42 s each on 16 vCPUs (Intel Xeon), summing to 2.1 min.", "The learned potential PET-OMat, relaxations and nudged elastic bands for a vacancy's hops, then single points of the smaller cell in MACE-MPA-0 (111 atoms, at least 4 paths, minima and saddles relaxed again with 223 atoms): 13 min on 16 vCPUs (AMD EPYC).", "The learned potential PET-OMat, finite-difference Hessian to precondition DFT's steps, 2 runs (111 atoms): 2.1 min each on 4 vCPUs (AMD EPYC).", "Together these used 9.8 vCPU-hours."]}}